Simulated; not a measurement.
{"formula": "Cu2SiS3", "space_group": "Cmc2_1", "property": "vacancy", "of": {"defect": "S vacancy", "site": ["S", "8b", 0.1616, 0.177, 0.375], "charge": 0}, "method": {"name": "r²SCAN supercell, relaxed in a fixed cell", "program": "dft", "known_error": "In 25 pure metals the vacancy's energy was 0.3 eV from the measured one on average and up to 1.1 eV off, and five vacancies other than O's in compounds with a gap were 0.2 to 1.1 eV too low; no alloy or metallic compound was checked, and of magnetic compounds only two oxides, whose O vacancies were 0.3 and 0.9 eV too high."}, "notes": ["It is in a supercell of 72 atoms that repeats every 10.9 Å.", "In the compound the chemical potential of S is at most its element's, and wherever it is lower, the vacancy costs less by as much.", "Only the neutral defect was calculated, though in a crystal with a gap a charged one may cost less.", "An element's sites are numbered in the order in which the structure lists them.", "The remaining notes are on the crystal's structure and ground state.", "r²SCAN puts Cu's and Ag's filled d levels too high, so such a compound's gap is typically 0.6 to 1.1 eV too narrow, and can close."], "values": {"formation_energy_with_its_atom_put_in_its_element_eV": 2.65, "the_same_with_no_atom_moved_eV": 3.64, "element_as": "orthorhombic S₈ (space group Fddd)", "change_of_net_moment_muB": 0.0}, "structure": {"cell": {"a": 10.912, "b": 6.351, "c": 6.043}, "sites": [["Cu", "8b", 0.1614, 0.1638, 0], ["Si", "4a", 0, 0.3309, 0.471], ["S", "4a", 0, 0.3448, 0.8429], ["S", "8b", 0.1616, 0.177, 0.375]], "relaxed_in": "r²SCAN", "starting_structure": "a calculated one from the Materials Project"}, "ground_state": {"method": "r²SCAN", "program": "dft", "energy_above_hull_meV_per_atom": 8, "magnetic_order": "none"}, "notes_on_the_results": {"notes": ["Of the sites that DFT relaxed, the cheapest is S2.", "Relaxing moves the nearest atoms: 1 Si by 0.40 Å inwards; 3 Cu by between 0.68 Å inwards and 0.55 Å outwards. The distances that shorten by 0.4 Å or more, to under 3.6 Å, are 1 Cu–Cu from 3.67 to 2.52 Å, 2 Cu–Si from 3.56 to 2.46 Å and 1 Cu–Cu from 3.52 to 3.06 Å.", "The crystal's gap in r²SCAN is 1.54 eV, and the vacancy leaves 2.0 empty states in it, about 1.1 eV above the valence band. Its filled levels lie in the valence band or near it, so any electrons that it frees lie that low, which doesn't rule out a deep donor.", "A learned potential (PET-OMat) gave DFT its first guesses. It also pushed the atoms around this vacancy to look for other minima, and the lowest that it reached in that way led DFT to the form that counts. Such a search can miss a still lower one. Also relaxed: S2 from its first guess, 0.04 eV higher (its largest move is Cu's 0.66 Å and its shortest new contact is Cu–Si at 2.36 Å); S1 from a pushed guess, 0.43 eV higher (its largest move is Cu's 1.53 Å and its shortest new contact is Cu–Si at 2.37 Å); S1 from its first guess, 0.61 eV higher (its largest move is Cu's 0.52 Å and its shortest new contact is Si–Si at 2.87 Å)."]}, "run_times": {"this_property": ["The learned potential PET-OMat, relaxations of a supercell with a vacancy (71 atoms, 2 defect positions): 68 s on 16 vCPUs (AMD EPYC).", "r²SCAN relaxation in a fixed cell, 7 runs (6 k-points): from 31 s (71 atoms, 6 steps) to 74 s (71 atoms, 12 steps) on 16 vCPUs (AMD EPYC), summing to 5.0 min.", "r²SCAN single point, 16 runs (71 atoms): from 18 s (6 k-points) to 73 s (3×3×3 k-mesh) on 16 vCPUs, summing to 11 min.", "r²SCAN single point, 2 runs (12 atoms): 9 s (36 k-points) and 18 s (162 k-points) on 4 vCPUs (AMD EPYC).", "Together these used 4.7 vCPU-hours.", "Its runs, timed or not, include those on the perfect crystal, but not any shared ones behind its element's energy."]}}